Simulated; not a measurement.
{"formula": "Sr2Zn3In4Sn", "space_group": "P-4m2", "property": "optical response and colour of a metal", "method": {"name": "r²SCAN", "program": "dft", "known_error": "In our tests on 21 metals, its reflectance near 633 nm missed the measured one by 4 percentage points in the median, but by 19 to 28 in copper, TiN and AuAl₂, and in an earlier test by 38 in VN."}, "notes": ["The spectrum is that of independent particles, without local fields or spin–orbit coupling. The free electrons' damping isn't calculated, but taken as 0.1 eV. The transitions between bands are smeared by 0.1 eV, and their lifetimes, which would smooth peaks and dips, are left out.", "A reflectance is a flat surface's at normal incidence, and the colour is that of its mirror reflection in daylight. They and ε are means over polarisations. The film is free-standing and has that mean ε, and the sunlight is AM1.5G. The sphere is far smaller than the wavelength, and a value for a range is a mean over photon energy.", "The lowest plasmon is taken as the first energy at which ε₁ rises through zero with an ε₂ under 2, or under 5 if that zero is sharp. The strongest peak of energy loss can lie far higher. Over 8 eV ε₁ often grazes zero, so the plasmon can be many eV wide, and another zero could have counted. Its energy hasn't been tested against measurement."], "structure": {"cell": {"a": 4.583, "c": 11.933}, "sites": [["Sr", "2g", 0, 0.5, 0.2587], ["Zn", "1a", 0, 0, 0], ["Zn", "2g", 0, 0.5, 0.6327], ["In", "1c", 0.5, 0.5, 0.5], ["In", "1d", 0, 0, 0.5], ["In", "2g", 0, 0.5, 0.8531], ["Sn", "1b", 0.5, 0.5, 0]], "relaxed_in": "r²SCAN", "starting_structure": "a calculated one from the Alexandria database"}, "values": {"unscreened_plasma_energy_of_free_electrons_eV": 4.53, "least_unscreened_plasma_energy_over_polarisations_eV": 2.11, "polarisation_of_plasmon_and_onset": "across c", "lowest_plasmon_eV": 11.25, "interband_onset_eV": null, "reflectance_percent": {"450 nm": 65, "550 nm": 58, "633 nm": 60, "650 nm": 61}, "permittivity_at_633_nm": {"ε1": -2.8, "ε2": 26}, "interband_ε2": {"0.5 eV": 49, "0.75 eV": 29, "1 eV": 20, "1.25 eV": 20, "1.5 eV": 28, "2 eV": 25, "3 eV": 16, "5 eV": 4.2}, "plasmonic_quality_−ε1/ε2_at_633_nm": 0.11, "colour_CIELAB": {"L*": 81, "a*": 2, "b*": -5, "C*": 5}, "sunlight_absorbed_by_an_opaque_piece_percent": 38, "daylight_through_a_10_nm_film_percent": 17, "width_of_hyperbolic_range_eV": 0.0, "absorption_of_a_small_sphere_in_water_um2_per_um3": {"400 to 700 nm": 11, "700 to 1350 nm": 5.0}, "mean_interband_ε2_from_800_to_2500_nm": 26}, "ground_state": {"method": "r²SCAN", "program": "dft", "energy_above_hull_meV_per_atom": 51, "magnetic_order": "none"}, "notes_on_the_results": {"notes": ["The free electrons' plasma energy is 4.53 eV (5.3 across c and 2.1 along c). The plasmon is given for light polarised across c, where the crystal conducts best. That polarisation's ε₁ first rises through zero at 1.27 eV, but with an ε₂ of 15 that is too damped to count as a plasmon. The lowest zero that is sharp, or has little loss, is the plasmon at 11.25 eV.", "Up to 8 eV, the mean ε₂ of the transitions between bands has a local peak of 31 at 1.7 eV. For light polarised across c, the ε₂ of the transitions between bands is already over 1 at 0.3 eV, the lowest energy that is looked at, so no onset is given. A clear window, in which it stays under 1 just above the plasmon, is looked for only where the plasmon lies under 5 eV.", "At 633 nm, by axis, ε is −5.7 + 25i across c and 2.9 + 26i along c. Depending on the polarisation, it reflects 62% across c and 56% along c, a contrast of 6 points.", "Between 0.5 and 5 eV, a small sphere of it in water absorbs with its most prominent peak at 1.24 eV, where its cross-section for each volume is 7.2 μm² per μm³ and ε is −2.4 + 14i for the polarisation that absorbs most. By 5 eV that cross-section has risen further, to 104. The sphere's plasmon needs ε₁ near −3.5 and a small ε₂.", "From 1.72 eV to 2.46 eV, ε₁ is negative for one polarisation and positive for another, and that is the widest of several such stretches. But to count as hyperbolic it has to be larger in size than ε₂ in both, and no such range is 0.05 eV wide. Within that stretch it comes nearest at 1.82 eV, where ε is −4.0 + 30i across c and 3.6 + 28i along c."]}, "run_times": {"this_property": ["r²SCAN single point with independent-particle optics (10 atoms, 256 k-points, 128-point k-mesh for the optics, 142 bands, k·p interpolation between the k-points): 2.0 min on 4 vCPUs (AMD EPYC)."]}}